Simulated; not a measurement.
{"formula": "TaMoFe4", "space_group": "F-43m", "property": "relaxed structure and formation energy", "method": {"name": "r²SCAN", "program": "dft", "known_error": "On magnetic metals in our tests, it missed measured formation enthalpies by 0.08 eV per atom and volumes by 2% on average. Its competing phases and elements may have used any of our builds. Put on one zero, their energies agreed within 0.13 meV per atom in nine of ten, but about one magnetic run in fifty ended in another state."}, "notes": ["A learned potential took the relaxation's first steps, and DFT finished it. No distortion of lower symmetry was looked for, except any that an order of spins or orbitals brings, so the crystal may be unstable against one.", "The values with spin–orbit coupling rest on a further run, with no atom moved and the spins started along c. All the others leave it out.", "The hull is built from a list of measured and predicted phases of these elements, in the same method. Most of those were relaxed by a learned potential and then loosely by DFT, which in a few left the potential's cell as it was.", "In our tests the cohesive energies of 22 transition metals missed by 0.4 eV per atom on average, and a compound carries its elements' errors in proportion.", "The states at the Fermi level are averaged over about 0.1 eV.", "The formation energy is relative to bcc Ta, bcc Mo and ferromagnetic bcc Fe.", "r²SCAN puts the magnetic metals Cr, Fe and Co too low in energy beside many of their compounds, so one that has been made can seem unstable, most of all where that element is among its competing phases. In our tests, the formation energies of CoSb, Co₂P, Zr₂Co, HfCo₂, FeGe, FeSi and Cr₃Si lay about 0.1 to 0.2 eV per atom above measured ones, but those of Pt's alloys with Cr or Fe (CrPt₃, FePt, FePt₃ and Fe₃Pt) lay about as far below.", "r²SCAN can give a metal moments that are too large, or that the real one lacks, and can choose the wrong order."], "values": {"formation_energy_eV_per_atom": 0.007, "energy_above_hull_meV_per_atom": 77, "cohesive_energy_eV_per_atom": 5.37, "band_gap_eV": 0.0, "states_at_fermi_level_per_eV_per_atom": 0.55, "unenhanced_sommerfeld_coefficient_mJ_per_K2_per_mol_of_atoms": 1.3, "density_g_per_cm3": 10.47, "volume_Å3_per_atom": 13.22, "magnetic_order": "ferromagnetic", "kind_of_order_is_decided_in_this_method": true, "net_moment_μB_per_formula_unit": 9.75, "formation_energy_with_spin_orbit_eV_per_atom": 0.005, "band_gap_with_spin_orbit_eV": 0.0, "states_at_fermi_level_with_spin_orbit_per_eV_per_atom": 0.56, "dimensions_of_bonding": 3, "is_polar": false, "nearest_neighbours_Å": {"Fe–Fe": 2.4, "Mo–Fe": 2.83, "Ta–Fe": 2.83}, "neighbours": {"Ta": "12 Fe at 2.83 Å and 4 Mo at 2.95 Å", "Mo": "12 Fe at 2.83 Å and 4 Ta at 2.95 Å", "Fe": "6 Fe (3 at 2.40 and 3 at 2.42 Å), 3 Mo at 2.83 Å and 3 Ta at 2.83 Å [icosahedron]"}, "lowest_mixture_of_other_formulas": [{"formula": "Fe", "share_of_atoms": 0.389}, {"formula": "TaFe5", "space_group": "F-43m", "share_of_atoms": 0.333, "formation_energy_eV_per_atom": -0.043, "structure_is_from": "Alexandria"}, {"formula": "Ta2Mo3", "space_group": "I4/mmm", "share_of_atoms": 0.278, "formation_energy_eV_per_atom": -0.199, "structure_is_from": "Alexandria"}], "energy_above_that_mixture_meV_per_atom": 77}, "structure": {"cell": {"a": 6.82}, "sites": [["Ta", "4a", 0, 0, 0], ["Mo", "4c", 0.25, 0.25, 0.25], ["Fe", "16e", 0.6247, 0.6247, 0.6247]], "relaxed_in": "r²SCAN", "before_relaxation": {"source": "a calculated one from the Alexandria database", "space_group": "F-43m", "cell": {"a": 6.733}, "sites": [["Ta", "4a", 0, 0, 0], ["Mo", "4c", 0.25, 0.25, 0.25], ["Fe", "16e", 0.625, 0.625, 0.625]]}}, "notes_on_the_results": {"notes": ["Another structure of this formula, one built by analogy with a form of TaWFe₄, in space group P-3m1, lies 17 meV per atom above the crystal."]}, "run_times": {"relaxation_and_ground_state": ["The learned potential PET-OMat, first guess at the structure, which DFT may not use (6 atoms): 7 s on 4 vCPUs (Intel Xeon).", "r²SCAN single point, 11 runs: from 4 s (6 atoms, 5×5×5 k-mesh, spin-polarised) to 48 s (12 atoms, 256 k-points, spin-polarised, light settings) on 4 vCPUs, summing to 4.4 min.", "r²SCAN single point (12 atoms, 500 k-points, spin-polarised): 9 s on 16 vCPUs (AMD EPYC).", "r²SCAN relaxation (6 atoms, 8×8×8 k-mesh, spin-polarised, 5 steps): 9 s on 4 vCPUs (AMD EPYC).", "r²SCAN relaxation (12 atoms, 256 k-points, spin-polarised, 5 steps): 14 s on 16 vCPUs (AMD EPYC).", "r²SCAN single point with band energies (6 atoms, 10×10×10 k-mesh, bands at 108 k-points, spin-polarised): 34 s on 4 vCPUs (Intel Xeon).", "r²SCAN single point with density of states (6 atoms, 6×6×6 k-mesh, 12×12×12 k-mesh for the density of states, spin-polarised): 21 s on 4 vCPUs (Intel Xeon).", "r²SCAN+SOC single point with density of states (6 atoms, 6×6×6 k-mesh, 12×12×12 k-mesh for the density of states): 14 s on 16 vCPUs (AMD EPYC).", "Together these used 32 vCPU-minutes."]}}